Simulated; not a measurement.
{"formula": "NbIr", "space_group": "P4/mmm", "property": "vacancy", "of": {"defect": "Ir vacancy", "charge": 0}, "method": {"name": "r²SCAN supercell, relaxed in a fixed cell", "program": "dft", "known_error": "In 25 pure metals the vacancy's energy was 0.3 eV from the measured one on average and up to 1.1 eV off; no alloy or metallic compound was checked, and of magnetic compounds only two oxides, whose O vacancies were 0.3 and 0.9 eV too high."}, "notes": ["It is in a supercell of 48 atoms that repeats every 9.6 Å.", "In the compound the chemical potential of Ir is at most its element's, and wherever it is lower, the vacancy costs less by as much.", "The values leave out spin–orbit coupling."], "values": {"formation_energy_with_its_atom_put_in_its_element_eV": 3.13, "the_same_with_no_atom_moved_eV": 3.45, "element_as": "fcc Ir (space group Fm-3m)", "change_of_net_moment_muB": 0.0}, "structure": {"cell": {"a": 2.861, "c": 3.869}, "sites": [["Nb", "1a", 0, 0, 0], ["Ir", "1d", 0.5, 0.5, 0.5]], "relaxed_in": "r²SCAN", "starting_structure": "a measured one from the Crystallography Open Database"}, "ground_state": {"method": "r²SCAN", "program": "dft", "energy_above_hull_meV_per_atom": 0, "magnetic_order": "none"}, "notes_on_the_results": {"notes": ["Relaxing moves the nearest atoms: 8 Nb by between 0.10 Å inwards and 0.05 Å outwards; 4 Ir by 0.03 Å outwards on average.", "A learned potential (PET-OMat) gave DFT its first guess, and found no other low minimum by pushing the atoms around this vacancy."]}, "run_times": {"this_property": ["The learned potential PET-OMat, relaxations of a supercell with a vacancy (47 atoms, 1 defect position): 26 s on 16 vCPUs (Intel Xeon).", "r²SCAN relaxation in a fixed cell, 2 runs (3×3×3 k-mesh): 2.5 min (48 atoms, 5 steps) and 4.5 min (47 atoms, 8 steps) on 16 vCPUs (AMD EPYC).", "r²SCAN single point, 5 runs: from 58 s (47 atoms, 3×3×3 k-mesh) to 6.7 min (47 atoms, 210 k-points) on 16 vCPUs, summing to 16 min.", "r²SCAN single point, 2 runs (2 atoms): 3 s (648 k-points) and 27 s (5,040 k-points) on 4 vCPUs (AMD EPYC).", "Together these used 6.4 vCPU-hours.", "Its runs, timed or not, include those on the perfect crystal, but not any shared ones behind its element's energy."]}}